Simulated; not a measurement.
{"formula": "Na3PaTi2Te6", "space_group": "C2/m", "property": "magnetic ground state among collinear orders", "method": {"name": "r²SCAN+rVV10", "program": "dft", "known_error": "On compounds of Ce, Yb and the actinides in our tests, it told rightly whether a magnet has a net moment or is an antiferromagnet in 29 of 41, and gave moments to 30 of 43 that have no magnetic order. Its competing phases and elements may have used any of our builds. Put on one zero, their energies agreed within 0.13 meV per atom in nine of ten, but about one magnetic run in fifty ended in another state."}, "notes": ["The moments are spins alone, and a site's is that within a sphere whose radius is about 0.4 of its atom's shortest bond.", "A label such as Te1 counts that element's sites, in the structure's order.", "The values with spin–orbit coupling rest on a further run, with no atom moved and the spins started along c. All the others leave it out.", "The polarisation is averaged over about 0.1 eV.", "Few compounds of Pa have been made, so a missing competing phase is likelier than usual.", "A partly filled 5f shell has several states in r²SCAN, and a calculation can end in one that is up to 0.1 eV per atom above the lowest, with another gap and another ranking of the magnetic orders. In our tests, r²SCAN's volumes for metals with moments on uranium, plutonium or americium ran from 6% too small to 15% too large.", "r²SCAN+rVV10 can give a metal moments that are too large, or that the real one lacks, and can choose the wrong order."], "caution": "Some of these results are doubtful; see the notes after them.", "structure": {"cell": {"a": 7.174, "b": 12.439, "c": 7.922, "beta": 107.51}, "sites": [["Na", "2a", 0, 0, 0], ["Na", "4g", 0, 0.3438, 0], ["Pa", "2d", 0, 0.5, 0.5], ["Ti", "4h", 0, 0.1795, 0.5], ["Te", "4i", 0.2186, 0, 0.7156], ["Te", "8j", 0.2458, 0.1736, 0.2695]], "relaxed_in": "r²SCAN+rVV10", "starting_structure": "a calculated one from the Alexandria database"}, "values": {"magnetic_order": "ferromagnetic", "kind_of_order_is_decided_in_this_method": false, "net_moment_μB_per_formula_unit": 4.0, "magnetisation_T": 0.14, "site_moments_μB": {"Pa": 0.88, "Ti": 1.28, "Te1": -0.05, "Te2": -0.05}, "spin_polarisation_at_fermi_level_percent": 100, "whole_band_gap_of_the_insulating_spin_eV": 1.46, "with_spin_orbit": {"sizes_of_spin_moments_μB": {"Pa": 0.76, "Ti": 1.3}, "net_spin_moment_μB_per_formula_unit": 3.95}, "without_it_on_the_same_k_points": {"sizes_of_spin_moments_μB": {"Pa": 0.89, "Ti": 1.28}, "net_spin_moment_μB_per_formula_unit": 4.0}, "list_of_orders": [{"order": "parallel spins", "energy_meV_per_magnetic_atom": 0}, {"order": "spins opposed in none of the Ti–Ti pairs at 3.99 Å and all at 7.85 Å", "energy_meV_per_magnetic_atom": 0.1}, {"order": "spins opposed in half of the Ti–Ti pairs at 3.99 Å and half at 7.85 Å (0.7 μB on Pa)", "energy_meV_per_magnetic_atom": 23}, {"order": "spins opposed in half of the Ti–Ti pairs at 3.99 Å and none at 7.85 Å (0.7 μB on Pa)", "energy_meV_per_magnetic_atom": 25}]}, "ground_state": {"method": "r²SCAN+rVV10", "program": "dft", "energy_above_hull_meV_per_atom": 15}, "notes_on_the_results": {"notes": ["By their coarse meshes of k-points, the list's energies can be several meV off.", "The moments on protactinium are the spins alone, without the orbital moment, which opposes the spin and is usually as large or larger. The real moments on protactinium, and their order, may be quite different, and in many such metals they vanish.", "The magnetic order is undecided, since the lowest states are too close to rank with confidence. One of them has opposed spins and no net moment, and the values are for another.", "This is the lowest state found from 15 collinear starts. The list's distances and energies, per Pa or Ti atom, are from rougher runs with fewer k-points, on the structure relaxed from parallel spins. With the full k-points, and relaxed only where that promised a gain, the best other state lies within 0.1 meV per Pa or Ti atom of it. The list leaves out further states, from +33 up.", "It is a half-metal, with its gap in the minority spin. DFT can miss strong correlation in the 5f bands of protactinium, so the real states at the Fermi level may be quite different.", "The ground state's bands, in r²SCAN+rVV10, touch or overlap only slightly, and that functional can close a real gap."]}}